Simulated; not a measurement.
{"formula": "PdSi4P4", "space_group": "P1", "property": "plasma frequency and Fermi velocity", "method": {"name": "r²SCAN", "program": "The DFT code and BoltzTraP2 26.3.1", "known_error": "In our tests on 28 metals, its plasma frequencies missed the measured ones by 13% in the median and were mostly too high, most of all in the magnets Fe and FeSn, at 1.7 and 2.6 times the measured."}, "notes": ["BoltzTraP2 interpolated the bands from 1874 irreducible k-points. The sums over the Fermi surface are at 300 K, without spin–orbit coupling. The plasma frequency is Drude's, unscreened. All electrons are taken to have one mean free path λ, which isn't calculated. Correlations that make electrons heavier are left out."], "caution": "Some of these results are doubtful; see the notes after them.", "structure": {"cell": {"a": 5.108, "b": 5.97, "c": 6.155, "alpha": 88.27, "beta": 71.89, "gamma": 65.99}, "sites": [["Pd", "1a", 0, 0, 0], ["Si", "1a", 0.2781, 0.3645, 0.3948], ["Si", "1a", 0.4258, 0.6277, 0.8343], ["Si", "1a", 0.7023, 0.7688, 0.2094], ["Si", "1a", 0.8935, 0.0024, 0.6531], ["P", "1a", 0.2005, 0.036, 0.3043], ["P", "1a", 0.4102, 0.2887, 0.7112], ["P", "1a", 0.6371, 0.4297, 0.1046], ["P", "1a", 0.8118, 0.6793, 0.5453]], "relaxed_in": "r²SCAN", "starting_structure": "a calculated one from the Alexandria database"}, "values": {"plasma_frequency_eV": 0.46, "rms_fermi_velocity_1e5_m_per_s": 1.98, "resistivity_times_mean_free_path_1e-16_ohm_m2": 499, "lowest_plasma_frequency_eV": 0.38, "highest_plasma_frequency_eV": 0.51, "resistivity_times_mean_free_path_along_best_axis_1e-16_ohm_m2": 419, "resistivity_times_mean_free_path_along_worst_axis_1e-16_ohm_m2": 683}, "ground_state": {"method": "r²SCAN", "program": "dft", "energy_above_hull_meV_per_atom": 47, "magnetic_order": "none"}, "notes_on_the_results": {"notes": ["The plasma frequency is 0.51 eV at 15° from a, 0.47 at 12° from [1−1−1] and 0.38 at 12° from [01−1], with a root mean square of 0.46. On their own k-mesh, these sums have 0.037 states per eV and atom at the Fermi level.", "The resistivity times λ is 419 × 10⁻¹⁶ Ω m² at 18° from a, 464 at 14° from [1−1−1] and 683 at 15° from [01−1], with a harmonic mean of 499.", "In this method it has few carriers, whose number rests on a slight overlap of the bands, so these figures are only rough.", "The remaining notes are on the crystal's structure and ground state.", "The ground state's bands, in r²SCAN, touch or overlap only slightly, and that functional can close a real gap."]}, "run_times": {"this_property": ["r²SCAN single point with band energies, 5 runs (9 atoms, 288 k-points): from 21 s (bands at 694 k-points) to 51 s (bands at 1,874 k-points) on 16 vCPUs (AMD EPYC), summing to 2.5 min.", "BoltzTraP2, band interpolation and Boltzmann transport, 3 runs (9 atoms, 3 bands): from 2 s (253 irreducible k-points) to 13 s (1,874 irreducible k-points) on 4 vCPUs (Intel Xeon), summing to 18 s.", "Together these used 41 vCPU-minutes."]}}